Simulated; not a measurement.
{"formula": "Zr4C2TeSe", "space_group": "P-6m2", "property": "relaxed structure and formation energy", "method": {"name": "r²SCAN", "program": "dft", "known_error": "On compounds other than oxides and halides in our tests, it missed measured formation enthalpies by 0.06 eV per atom and volumes by 1.6% on average. Its competing phases and elements may have used any of our builds. Put on one zero, their energies agreed within 0.13 meV per atom in nine of ten, but about one magnetic run in fifty ended in another state."}, "notes": ["A learned potential took the relaxation's first steps, and DFT finished it. No distortion of lower symmetry was looked for, except any that an order of spins or orbitals brings, so the crystal may be unstable against one.", "The values with spin–orbit coupling rest on a further run, with no atom moved. All the others leave it out.", "The hull is built from a list of measured and predicted phases of these elements, in the same method. Most of those were relaxed by a learned potential and then loosely by DFT, which in a few left the potential's cell as it was.", "In our tests the cohesive energies of 22 transition metals missed by 0.4 eV per atom on average, and a compound carries its elements' errors in proportion.", "The states at the Fermi level are averaged over about 0.1 eV.", "A label such as Zr1 counts that element's sites, in the structure's order.", "Our list of phases has no other structure of this formula, so none was compared."], "values": {"formation_energy_eV_per_atom": -1.215, "energy_above_hull_meV_per_atom": 5, "cohesive_energy_eV_per_atom": 6.56, "band_gap_eV": 0.0, "states_at_fermi_level_per_eV_per_atom": 0.2, "unenhanced_sommerfeld_coefficient_mJ_per_K2_per_mol_of_atoms": 0.46, "density_g_per_cm3": 7.12, "volume_Å3_per_atom": 17.36, "magnetic_order": "none", "formation_energy_with_spin_orbit_eV_per_atom": -1.214, "band_gap_with_spin_orbit_eV": 0.0, "states_at_fermi_level_with_spin_orbit_per_eV_per_atom": 0.2, "dimensions_of_bonding": 3, "is_polar": false, "nearest_neighbours_Å": {"Zr–C": 2.35, "Zr–Se": 2.81, "Zr–Te": 2.96}, "neighbours": {"Zr1": "3 C at 2.35 Å, 3 Se at 2.81 Å and 9 Zr (3 at 3.13 and 6 at 3.52 Å) [ZrC₃Se₃ octahedron, angles 78 to 97°]", "Zr2": "3 C at 2.36 Å, 3 Te at 2.96 Å and 9 Zr (3 at 3.13 and 6 at 3.52 Å) [ZrC₃Te₃ octahedron, angles 73 to 96°]", "C": "6 Zr (3 at 2.35 and 3 at 2.36 Å)", "Te": "6 Zr at 2.96 Å", "Se": "6 Zr at 2.81 Å"}, "lowest_mixture_of_other_formulas": [{"formula": "Zr2CSe", "space_group": "P6_3/mmc", "share_of_atoms": 0.5, "formation_energy_eV_per_atom": -1.39, "structure_is_by_analogy": true}, {"formula": "Zr2CTe", "space_group": "P6_3/mmc", "share_of_atoms": 0.5, "formation_energy_eV_per_atom": -1.05, "structure_is_by_analogy": true}], "energy_above_that_mixture_meV_per_atom": 5}, "structure": {"cell": {"a": 3.522, "c": 12.927}, "sites": [["Zr", "2g", 0, 0, 0.3503], ["Zr", "2h", "1/3", "2/3", 0.1666], ["C", "2i", "2/3", "1/3", 0.2594], ["Te", "1a", 0, 0, 0], ["Se", "1d", "1/3", "2/3", 0.5]], "relaxed_in": "r²SCAN", "before_relaxation": {"source": "a calculated one from the Open Quantum Materials Database", "space_group": "P-6m2", "cell": {"a": 3.517, "c": 13.035}, "sites": [["Zr", "2g", 0, 0, 0.3507], ["Zr", "2h", "1/3", "2/3", 0.1666], ["C", "2i", "2/3", "1/3", 0.2591], ["Te", "1a", 0, 0, 0], ["Se", "1d", "1/3", "2/3", 0.5]]}}, "notes_on_the_results": {"notes": ["Through its 3 C and 3 Se, Zr1 shares a face with 1 Zr, edges with 9 Zr, and corners with 9 Zr (Zr–C/Se–Zr 138 to 180°). Through its 3 C and 3 Te, Zr2 shares a face with 1 Zr, edges with 9 Zr, and corners with 9 Zr (Zr–C/Te–Zr 140 to 180°).", "The formation energy is relative to ω-Zr (lower in r²SCAN than its usual form), graphite, trigonal Te and trigonal Se.", "No lower state came from starting with parallel spins.", "Its electrons could fill whole bands, but these overlap the next by at least 0.85 eV."]}, "run_times": {"relaxation_and_ground_state": ["The learned potential PET-MAD, first guess at the structure, which DFT may not use (8 atoms): 16 s on 4 vCPUs (AMD EPYC).", "r²SCAN single point, 5 runs (8 atoms): from 8 s (300 k-points, light settings) to 16 s (784 k-points) on 4 vCPUs (AMD EPYC), summing to 52 s.", "r²SCAN relaxation (8 atoms, 363 k-points, 5 steps): 19 s on 4 vCPUs (AMD EPYC).", "r²SCAN single point with band energies (8 atoms, 363 k-points, bands at 144 k-points): 24 s on 4 vCPUs (AMD EPYC).", "r²SCAN single point with density of states (8 atoms, 192 k-points, 1,536-point k-mesh for the density of states): 13 s on 4 vCPUs (AMD EPYC).", "r²SCAN+SOC single point with density of states (8 atoms, 192 k-points, 1,536-point k-mesh for the density of states): 17 s on 16 vCPUs (AMD EPYC).", "Together these used 13 vCPU-minutes."]}}